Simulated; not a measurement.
{"material": "amorphous SiO₂/largely crystalline HfO₂ with an oxide layer of 50% Tb and 50% Zr", "family": "dipole layers between amorphous silica and largely crystalline hafnia", "design": {"dopant": "Zr", "codopant": "Tb", "share": 50}, "added_cations_1e14_per_cm2": {"Tb": 3.63, "Zr": 3.63}, "method": "Learned potentials made this structure. NEP89 quenched the two films, and PET-MAD relaxed them, and then, with every mass set to 25 u, melted the middle of the stack at 5000 K, held it at 3200 K for 4.5 ps, cooled it to 1400 K in 9 ps and then to 100 K, and relaxed it. r²SCAN in our DFT code at 500 eV (PAW, Γ point, dipole correction) then relaxed it for up to 12 steps, towards 0.12 eV/Å. Atoms tagged 0 stayed where the potentials put them, and those tagged 2 moved as one body. The undoped stacks' and crystalline oxides' values were calculated beforehand in our DFT code, with the same PAW files. A threshold shift is the vacuum step of a blank, which is the same stack with a layer of HfO₂, less this stack's. The learned potential is poor for open 4f shells, so it melted Y in place of Tb, and only the DFT relaxation tells the two apart. There Tb is trivalent, with its 4f electrons held in the core, so their levels are left out of the gap.", "check_against_measurements": "This method missed its check: for six elements, differences between mean shifts were 0.32 V off, where 0.25 was allowed and predicting no change gives 0.44. That supports a large change's direction, and not its size. The other quantities are unchecked. No measured shift was compared for Tb. No measured shift was compared for Zr.", "limits": "There is no silicon channel, gate metal or fixed charge, and the layer was put at the interface by hand. The potentials have no explicit long-range electrostatics. PET-MAD's energies favour large dipoles more than r²SCAN's do, so it probably exaggerates differences between layers. The slab's free faces can set its gap. The melt's height is fixed by an assumed volume for each oxide, which the added thickness mostly repeats.", "note": "This is one small glass. Its step scatters from glass to glass by 0.6 to 1.2 V, depending on the layer, so only the mean of many is a prediction. A state's shares are as our DFT code divides it among the atoms, and another division would give other shares.", "caution": "Some of these results are doubtful; see the notes after them.", "zero_of_the_shifts": "The blank only adds HfO₂ to HfO₂, which should shift nothing, yet its vacuum step lies 0.26 ± 0.05 V from that of the stack with no layer, for an unknown cause. So the zero of these shifts is unsure by about that much, and those from the blank were mostly more negative than the measured ones.", "threshold_shift_of_all_cells_V": {"mean": -0.348, "standard_error": 0.06, "cells": 125, "mean_from_the_stack_with_no_layer": -0.085}, "r2SCAN": {"vacuum_step_hafnia_less_silica_eV": -1.474, "slab_gap_eV": 4.561, "highest_filled_state_shares": {"O": 0.95, "Si": 0.0, "Hf": 0.04, "Tb": 0.0, "Zr": 0.0}, "lowest_empty_state_shares": {"O": 0.4, "Si": 0.0, "Hf": 0.58, "Tb": 0.01, "Zr": 0.01}, "threshold_shift_V": 0.678, "largest_force_left_eV_per_angstrom": 0.236, "dopants": {"Tb": {"effective_coordination_number": 6.19, "oxygen_bond_angstrom": 2.309, "share_of_its_oxygens_on_Si": 0.37, "share_of_its_oxygens_on_Hf": 0.67}, "Zr": {"effective_coordination_number": 5.21, "oxygen_bond_angstrom": 2.065, "share_of_its_oxygens_on_Si": 0.47, "share_of_its_oxygens_on_Hf": 0.47}}, "Si_O_Si_bridges": 40, "oxygens_on_one_Si": 16, "O_O_bonds": 0}, "structure_from_the_learned_potentials": {"cell_angstrom": [10.5, 10.5, 29.0], "elements": "O Si O O Si O O O Si O O O Si Si O O Si O O Si Si Si O O O O O O O Si Si O O Si O Si Si O Si O O O O O O O Si O O Si O Si O Si O Si O O O Si O O O Si O O Si Si O O O O O O Hf O O Hf O Hf O Hf O O Hf O O O O O O Hf O O Hf Hf O O Hf O Hf O O O O O O Hf Hf Hf O Hf O Hf Hf O Hf O O O O Hf O O O Hf Hf O O Hf O O O Hf O O Hf O O O Hf O O O O O O O O Tb Tb Zr Zr O Zr O O O O Tb Tb O O O O Zr", "tags": "1110100111100111100000000110110111001101000010001111101001101001000010112221222212112121221121211111221121111122211211221122122112221211122212211111111111111111111111", "positions_angstrom": [[0.27, 7.736, 12.084], [0.368, 5.539, 15.123], [6.022, 6.223, 8.982], [5.727, 4.44, 7.232], [3.15, 7.928, 11.07], [9.86, 3.636, 5.832], [4.069, 10.345, 7.571], [7.499, 8.264, 10.545], [0.858, 1.334, 11.502], [6.784, 3.875, 9.606], [8.792, 2.563, 14.61], [3.89, 1.062, 5.228], [5.192, 7.603, 6.016], [6.149, 2.555, 10.251], [0.752, 5.522, 10.365], [3.205, 5.756, 9.042], [1.65, 6.311, 9.268], [2.062, 2.992, 5.581], [9.553, 6.292, 5.99], [6.739, 4.906, 8.39], [4.602, 10.347, 6.026], [10.162, 10.208, 6.458], [0.714, 2.523, 7.769], [4.682, 3.587, 5.144], [3.867, 2.398, 7.487], [6.547, 8.064, 13.323], [2.185, 2.167, 11.88], [0.279, 1.008, 5.661], [9.149, 2.382, 9.509], [8.502, 8.679, 9.306], [3.622, 2.554, 5.867], [1.913, 7.783, 9.969], [4.302, 0.925, 12.637], [7.654, 8.11, 12.178], [6.201, 0.14, 6.193], [4.479, 6.776, 8.86], [10.167, 9.139, 11.684], [0.86, 1.182, 9.94], [4.22, 1.172, 8.513], [3.446, 1.001, 9.93], [7.399, 4.626, 5.256], [4.439, 8.884, 5.318], [8.222, 4.952, 7.703], [5.248, 6.187, 5.222], [5.752, 1.492, 9.08], [1.017, 6.368, 7.698], [5.783, 4.693, 5.64], [9.318, 7.638, 8.326], [6.99, 1.47, 16.133], [7.929, 2.798, 15.94], [3.0, 9.186, 12.055], [3.703, 1.736, 11.383], [0.621, 10.358, 12.195], [8.778, 4.847, 6.157], [8.347, 6.648, 12.349], [7.301, 9.563, 6.696], [8.658, 9.953, 5.917], [9.943, 1.979, 12.048], [9.467, 5.633, 14.309], [10.303, 7.266, 7.082], [7.342, 2.121, 11.296], [10.142, 0.188, 8.012], [4.367, 7.405, 7.387], [8.818, 2.791, 11.072], [7.586, 9.566, 8.299], [0.325, 8.695, 6.428], [10.347, 1.604, 8.78], [0.586, 2.57, 6.153], [9.064, 4.284, 11.503], [6.732, 8.081, 6.294], [9.7, 9.394, 10.168], [4.427, 7.905, 10.039], [8.739, 9.371, 21.841], [5.239, 6.648, 22.04], [1.74, 8.122, 23.426], [0.655, 4.003, 15.516], [3.481, 1.726, 23.85], [10.486, 0.286, 22.32], [5.232, 4.118, 21.844], [10.486, 5.534, 22.327], [3.53, 5.178, 20.127], [5.241, 8.121, 23.431], [8.706, 5.798, 18.184], [7.029, 4.184, 15.79], [6.987, 0.284, 22.327], [3.554, 8.216, 17.302], [6.985, 1.724, 23.855], [6.916, 2.668, 19.71], [10.489, 9.417, 23.793], [1.737, 6.647, 22.038], [5.228, 5.07, 18.003], [8.734, 9.469, 19.767], [1.736, 1.398, 22.034], [4.995, 7.332, 19.201], [8.733, 2.87, 23.431], [1.582, 9.211, 19.723], [3.538, 10.108, 20.009], [5.189, 2.547, 17.833], [4.918, 8.858, 16.212], [3.593, 2.913, 15.401], [1.734, 2.87, 23.428], [6.992, 9.417, 23.804], [6.422, 7.312, 16.442], [3.532, 5.721, 16.153], [3.489, 6.978, 23.85], [5.543, 10.177, 17.96], [0.085, 5.29, 20.171], [5.398, 9.164, 19.759], [0.04, 1.234, 18.146], [3.244, 10.237, 13.781], [10.486, 1.723, 23.851], [3.487, 5.535, 22.325], [8.738, 6.648, 22.039], [1.818, 3.79, 19.714], [6.807, 6.486, 18.371], [8.736, 1.401, 22.038], [1.699, 2.406, 15.654], [10.188, 8.232, 19.179], [3.491, 9.42, 23.802], [10.49, 6.975, 23.854], [0.004, 0.063, 20.218], [3.449, 6.349, 18.17], [5.244, 9.368, 21.845], [5.237, 1.397, 22.041], [6.827, 5.292, 20.12], [8.74, 8.121, 23.428], [6.986, 5.533, 22.328], [7.305, 8.153, 19.346], [1.793, 5.042, 18.169], [3.486, 0.284, 22.324], [6.977, 4.166, 23.805], [1.743, 9.369, 21.841], [8.574, 2.8, 17.504], [5.233, 2.872, 23.43], [6.927, 0.049, 20.2], [1.994, 7.377, 19.174], [6.922, 1.35, 18.155], [8.728, 4.12, 21.847], [6.991, 6.974, 23.856], [1.734, 4.119, 21.844], [5.178, 3.773, 19.677], [10.479, 4.166, 23.801], [3.482, 4.169, 23.802], [0.079, 2.711, 19.527], [1.622, 0.882, 14.235], [8.791, 9.334, 12.629], [0.402, 6.554, 16.371], [3.878, 8.276, 14.51], [3.469, 2.577, 19.81], [9.744, 0.772, 14.162], [7.257, 6.185, 14.431], [4.907, 4.189, 16.046], [0.195, 6.414, 18.392], [5.185, 5.296, 14.23], [3.477, 6.375, 14.01], [4.778, 2.91, 11.063], [3.998, 0.074, 15.68], [0.008, 1.146, 16.151], [1.849, 2.358, 17.642], [3.566, 1.011, 18.077], [8.713, 3.988, 19.579], [8.713, 0.228, 18.221], [1.427, 5.836, 13.874], [1.566, 10.375, 18.149], [3.346, 6.636, 12.068], [10.238, 5.806, 12.173]]}, "structure_after_r2SCAN": {"cell_angstrom": [10.5, 10.5, 29.0], "elements": "O Si O O Si O O O Si O O O Si Si O O Si O O Si Si Si O O O O O O O Si Si O O Si O Si Si O Si O O O O O O O Si O O Si O Si O Si O Si O O O Si O O O Si O O Si Si O O O O O O Hf O O Hf O Hf O Hf O O Hf O O O O O O Hf O O Hf Hf O O Hf O Hf O O O O O O Hf Hf Hf O Hf O Hf Hf O Hf O O O O Hf O O O Hf Hf O O Hf O O O Hf O O Hf O O O Hf O O O O O O O O Tb Tb Zr Zr O Zr O O O O Tb Tb O O O O Zr", "tags": "1110100111100111100000000110110111001101000010001111101001101001000010112221222212112121221121211111221121111122211211221122122112221211122212211111111111111111111111", "positions_angstrom": [[0.313, 7.594, 12.015], [0.507, 5.194, 14.876], [6.028, 6.229, 8.981], [5.727, 4.44, 7.232], [3.12, 7.839, 10.974], [9.86, 3.636, 5.832], [4.069, 10.345, 7.571], [7.458, 8.238, 10.53], [0.852, 1.189, 11.48], [6.74, 3.879, 9.621], [9.208, 2.446, 14.318], [3.89, 1.062, 5.228], [5.192, 7.603, 6.016], [6.111, 2.55, 10.26], [0.793, 5.375, 10.251], [3.238, 5.719, 9.008], [1.677, 6.237, 9.204], [2.062, 2.992, 5.581], [9.553, 6.292, 5.99], [6.739, 4.906, 8.39], [4.602, 10.347, 6.026], [10.162, 10.208, 6.458], [0.714, 2.523, 7.769], [4.682, 3.587, 5.144], [3.867, 2.398, 7.487], [6.598, 7.848, 13.344], [2.182, 1.988, 11.948], [0.279, 1.008, 5.661], [9.112, 2.336, 9.482], [8.475, 8.657, 9.298], [3.622, 2.554, 5.867], [1.883, 7.716, 9.89], [4.401, 0.732, 12.521], [7.663, 7.971, 12.142], [6.201, 0.14, 6.193], [4.479, 6.776, 8.86], [10.188, 8.992, 11.638], [0.887, 1.166, 9.912], [4.22, 1.172, 8.513], [3.431, 0.965, 9.911], [7.399, 4.626, 5.256], [4.439, 8.884, 5.318], [8.222, 4.952, 7.703], [5.248, 6.187, 5.222], [5.741, 1.497, 9.075], [1.017, 6.368, 7.698], [5.783, 4.693, 5.64], [9.318, 7.638, 8.326], [7.654, 0.813, 15.477], [8.153, 2.409, 15.51], [2.966, 9.048, 11.986], [3.707, 1.625, 11.386], [0.616, 10.213, 12.154], [8.778, 4.847, 6.157], [8.379, 6.514, 12.16], [7.301, 9.563, 6.696], [8.658, 9.953, 5.917], [9.9, 1.769, 11.951], [9.582, 5.401, 14.141], [10.303, 7.266, 7.082], [7.298, 2.062, 11.285], [10.142, 0.188, 8.012], [4.367, 7.405, 7.387], [8.802, 2.654, 11.065], [7.586, 9.566, 8.299], [0.325, 8.695, 6.428], [10.347, 1.604, 8.78], [0.586, 2.57, 6.153], [9.05, 4.14, 11.527], [6.732, 8.081, 6.294], [9.684, 9.342, 10.161], [4.416, 7.933, 9.99], [9.093, 8.511, 21.388], [5.594, 5.788, 21.588], [2.095, 7.262, 22.974], [0.785, 3.704, 15.391], [3.836, 0.867, 23.397], [10.841, -0.574, 21.867], [5.587, 3.259, 21.391], [10.841, 4.675, 21.874], [3.874, 4.4, 19.696], [5.596, 7.262, 22.978], [9.083, 5.1, 17.776], [7.089, 3.623, 15.234], [7.342, -0.576, 21.875], [4.222, 7.722, 17.241], [7.34, 0.864, 23.402], [7.226, 1.832, 19.308], [10.844, 8.558, 23.341], [2.092, 5.788, 21.586], [5.516, 4.349, 17.548], [9.048, 8.733, 19.308], [2.091, 0.538, 21.582], [5.451, 6.469, 18.982], [9.088, 2.011, 22.978], [1.972, 8.483, 19.28], [3.899, 9.394, 19.576], [5.578, 1.83, 17.299], [5.34, 8.224, 15.773], [3.673, 2.436, 15.048], [2.088, 2.01, 22.975], [7.347, 8.558, 23.351], [6.701, 6.591, 16.025], [3.786, 5.313, 15.83], [3.844, 6.118, 23.397], [6.053, 9.526, 17.461], [0.457, 4.497, 19.735], [5.712, 8.4, 19.205], [0.471, 0.449, 17.866], [3.463, 9.946, 13.688], [10.84, 0.863, 23.398], [3.842, 4.675, 21.872], [9.093, 5.788, 21.587], [2.186, 3.034, 19.238], [7.167, 5.712, 17.934], [9.091, 0.541, 21.585], [1.769, 2.04, 15.445], [10.559, 7.501, 18.806], [3.846, 8.56, 23.349], [10.845, 6.116, 23.402], [0.38, -0.71, 19.769], [3.847, 5.702, 17.885], [5.599, 8.509, 21.392], [5.592, 0.537, 21.588], [7.185, 4.485, 19.649], [9.095, 7.262, 22.975], [7.341, 4.674, 21.876], [7.676, 7.471, 18.657], [2.18, 4.36, 17.742], [3.841, -0.576, 21.872], [7.332, 3.306, 23.352], [2.098, 8.509, 21.388], [8.527, 2.423, 17.107], [5.588, 2.012, 22.977], [7.255, -0.798, 19.788], [2.36, 6.642, 18.832], [7.293, 0.709, 17.627], [9.082, 3.261, 21.394], [7.346, 6.114, 23.403], [2.088, 3.259, 21.392], [5.544, 2.985, 19.21], [10.834, 3.306, 23.348], [3.837, 3.309, 23.349], [0.412, 1.951, 19.162], [1.848, 0.406, 14.227], [8.812, 9.138, 12.607], [0.757, 6.242, 16.066], [3.927, 7.825, 14.344], [3.861, 1.826, 19.342], [9.607, 0.395, 14.102], [7.352, 5.657, 14.025], [5.034, 3.698, 15.563], [0.55, 5.709, 18.021], [5.221, 4.851, 13.78], [3.536, 5.972, 13.719], [4.735, 2.86, 11.09], [4.524, -0.443, 15.419], [0.113, 0.827, 15.973], [2.185, 1.691, 17.355], [3.952, 0.276, 17.568], [9.057, 3.242, 19.153], [9.075, -0.388, 17.844], [1.493, 5.403, 13.55], [1.952, 9.601, 17.651], [3.34, 6.479, 11.847], [10.317, 5.646, 12.021]]}, "notes_on_the_results": {"known_limit": "Where our DFT code holds a lanthanide's 4f shell in the core, it uses pslibrary's PAW files with an added f projector. That projector was set by agreement with VASP, so a repeat in VASP isn't wholly independent. "}, "run_times": ["melt and quench of 2 cells with the learned potential PET-MAD, 64 runs (166 atoms): 2,493 to 5,575 s each on 4 vCPUs (AMD EPYC, Intel Xeon).", "r²SCAN relaxation in our DFT code, 127 runs (166 atoms): 112 to 939 s each on 16 vCPUs (AMD EPYC, Intel Xeon).", "HSE06 single point in our DFT code, 4 runs (166 atoms): 434 to 899 s each on 16 vCPUs (AMD EPYC, Intel Xeon)."]}